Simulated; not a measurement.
{"formula": "Cs2PaPu2Se6", "space_group": "C2/m", "property": "altermagnetism and spin splitting", "method": {"name": "r²SCAN+rVV10", "program": "dft", "known_error": "Its classing of a given order agreed with a second analysis for all 137 antiferromagnets in our tests, so it is as sure as the calculated order and structure."}, "notes": ["These values belong to the calculated collinear order, which may well not be the real one, and another order would have others.", "In the calculated order, spins are opposed in all of the Pa–Pu pairs at 4.25 Å and in none at 4.27 Å. The real crystal's pattern can be another.", "The values leave out spin–orbit coupling.", "The remaining notes are on the crystal's structure and ground state.", "Few compounds of Pa have been made, so a missing competing phase is likelier than usual.", "A partly filled 5f shell has several states in r²SCAN, and a calculation can end in one that is up to 0.1 eV per atom above the lowest, with another gap and another ranking of the magnetic orders.", "The moments on protactinium and plutonium are the spins alone, without the orbital moment, which opposes the spin and is usually as large or larger. The real moments on protactinium and plutonium, and their order, may be quite different, or they may vanish. With five 5f electrons plutonium's real moment is about 1 μB at most, and with six it is zero, so a larger spin here doesn't mean a larger real moment.", "r²SCAN puts the filled 5f levels of protactinium and plutonium too high and the empty ones too low, so the real gap may be much wider than r²SCAN's.", "r²SCAN+rVV10 can choose the wrong magnetic order, or give one to a crystal that really has none."], "caution": "The crystal's structure or ground state is in some doubt; see the notes after the results.", "structure": {"cell": {"a": 7.412, "b": 12.733, "c": 8.799, "beta": 106.48}, "sites": [["Cs", "4g", 0, 0.1688, 0], ["Pa", "2c", 0, 0, 0.5], ["Pu", "4h", 0, 0.3337, 0.5], ["Se", "4i", 0.2632, 0, 0.3154], ["Se", "8j", 0.2259, 0.1634, 0.6851]], "relaxed_in": "r²SCAN+rVV10", "starting_structure": "a calculated one from the Alexandria database"}, "values": {"is_altermagnet": false, "largest_spin_moment_within_a_sphere_μB": 4.83}, "ground_state": {"method": "r²SCAN+rVV10", "program": "dft", "energy_above_hull_meV_per_atom": 10, "magnetic_order": "antiferromagnetic"}, "notes_on_the_results": {"notes": ["It isn't an altermagnet, since a translation takes one spin's atoms to the other's, which makes the two spins' bands the same at every k-point. None of the orders that were searched is one.", "The remaining notes are on the crystal's structure and ground state.", "The ground state's band edges weren't searched for again with spin–orbit coupling, so its gap with that may be too wide."]}}